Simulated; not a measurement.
{"formula": "VO2", "space_group": "Imm2", "property": "electric field gradients and quadrupole couplings", "method": {"name": "r²SCAN+U (U = 1 eV on V)", "program": "dft", "known_error": "In our tests on 74 crystals, none a known magnet or with a U, 83 quadrupole couplings lay typically 10% from the measured ones, but small ones can be far off, and in four salts with nearly degenerate d orbitals Fe's Mössbauer splittings were mostly 1.6 to 3 times too large."}, "notes": ["The gradients are for atoms at rest. Vzz is the tensor's principal value of largest size. A coupling is the size of eQVzz/h, for the isotope's tabulated quadrupole moment Q (Stone, IAEA, INDC(NDS)-0833, 2021). A site's number counts its element's sites in the structure's order.", "The gradients are those of the magnetic state, whose order, uneven filling of the orbitals or slight distortion can give a site a gradient or an asymmetry that the structure's symmetry forbids. Where it makes a site's atoms differ, the largest is given. An NQR line leaves out the hyperfine field of that order, which would split it.", "The remaining notes are on the crystal's structure and ground state.", "r²SCAN+U can choose the wrong magnetic order, or give one to a crystal that really has none.", "A U can give moments to a compound with one d electron that really has none, as it does the metal SrVO₃, and VO₂, whose ions really pair.", "With a U, an order of the d orbitals can distort a crystal far more than it really does."], "caution": "Some of these results are doubtful; see the notes after them.", "structure": {"cell": {"a": 3.789, "b": 8.419, "c": 8.45}, "sites": [["V", "2a", 0, 0, 0], ["V", "2a", 0, 0, 0.4049], ["V", "4d", 0, 0.2954, 0.7015], ["O", "2b", 0, 0.5, 0.5465], ["O", "2b", 0, 0.5, 0.848], ["O", "4d", 0, 0.1523, 0.1945], ["O", "4d", 0, 0.1556, 0.5311], ["O", "4d", 0, 0.1598, 0.8472]], "relaxed_in": "r²SCAN+U (U = 1 eV on V)", "starting_structure": "a calculated one from the Materials Project"}, "values": {"sites": {"V1": {"Vzz_1e21_V_per_m2": -5.8, "asymmetry": 0.6, "Vzz_axis": "along b", "isotope": "51V", "quadrupole_coupling_size_MHz": 7.29, "highest_NQR_line_MHz": 1.5}, "V2": {"Vzz_1e21_V_per_m2": -2.74, "asymmetry": 0.32, "Vzz_axis": "along b", "isotope": "51V", "quadrupole_coupling_size_MHz": 3.44, "highest_NQR_line_MHz": 0.73}, "V3": {"Vzz_1e21_V_per_m2": 2.77, "asymmetry": 0.06, "Vzz_axis": "at 24° to its shortest bond (to O)", "isotope": "51V", "quadrupole_coupling_size_MHz": 3.48, "highest_NQR_line_MHz": 0.746}, "O1": {"Vzz_1e21_V_per_m2": 3.2, "asymmetry": 0.12, "isotope": "17O", "quadrupole_coupling_size_MHz": 1.98, "highest_NQR_line_MHz": 0.593}, "O2": {"Vzz_1e21_V_per_m2": 3.97, "asymmetry": 0.9, "isotope": "17O", "quadrupole_coupling_size_MHz": 2.46, "highest_NQR_line_MHz": 0.662}, "O3": {"Vzz_1e21_V_per_m2": 3.5, "asymmetry": 0.95, "isotope": "17O", "quadrupole_coupling_size_MHz": 2.17, "highest_NQR_line_MHz": 0.577}, "O4": {"Vzz_1e21_V_per_m2": -3.69, "asymmetry": 0.17, "isotope": "17O", "quadrupole_coupling_size_MHz": 2.29, "highest_NQR_line_MHz": 0.682}, "O5": {"Vzz_1e21_V_per_m2": 0.73, "asymmetry": 0.83, "isotope": "17O", "quadrupole_coupling_size_MHz": 0.453, "highest_NQR_line_MHz": 0.123}}}, "ground_state": {"method": "r²SCAN+U", "program": "dft", "energy_above_hull_meV_per_atom": 29, "magnetic_order": "antiferromagnetic"}, "notes_on_the_results": {"notes": ["By Löwdin's projections, V1's d orbitals hold 3.22 electrons, and dxy + dx²−y² − (dxz + dyz)/2 − dz² is −0.48, with z along the axis of Vzz; V2's d orbitals hold 3.22 electrons, and dxy + dx²−y² − (dxz + dyz)/2 − dz² is −0.08, with z along the axis of Vzz; V3's d orbitals hold 3.22 electrons, and dxy + dx²−y² − (dxz + dyz)/2 − dz² is +0.30, with z along the axis of Vzz. These counts move charge from anions to cations, so they compare only between sites with like neighbours, and to about 0.03 electron. A positive imbalance makes Vzz more positive, but uneven p orbitals, which aren't counted, often outweigh it.", "Where the asymmetry is near 1, Vzz's sign and axis say little.", "The remaining notes are on the crystal's structure and ground state.", "The crystal's relaxation began in space group I4/mmm with 12 atoms in the primitive cell, and didn't keep that symmetry.", "The crystal lies 29 meV per atom above another structure of this formula, one from our own calculations in space group P2_1/c.", "Another structure of this formula, a measured one (COD 3000344) in space group P2_1/c, lies 20 meV per atom below the crystal.", "The electrons with a U may settle in several states, and this is the lowest that a search found in this cell."]}, "run_times": {"this_property": ["r²SCAN+U single point with electric field gradients (24 atoms, 180 k-points, spin-polarised): 56 s on 16 vCPUs (AMD EPYC).", "r²SCAN+U single point (24 atoms, 180 k-points, spin-polarised): 73 s on 16 vCPUs (AMD EPYC).", "Together these used 34 vCPU-minutes."]}}